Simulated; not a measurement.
{"formula": "CaCoIrAs2", "space_group": "I-4m2", "property": "Mössbauer parameters", "of": {"nucleus": "193Ir"}, "method": {"name": "r²SCAN", "program": "dft", "known_error": "These runs use the DFT code's usual PAW data, as the ground state did."}, "notes": ["The hyperfine field rests on the calculated magnetic order, leaves out its orbital and dipolar parts, which can be as large, and isn't given as a value. It has hardly been tested at this nucleus, and may be several times off.", "Spin–orbit coupling is left out, which can move the gradients at and beside Ir. In our tests it moved some heavy elements' by next to nothing, and Bi's in Bi₂Se₃ by over half.", "The gradients are those of the magnetic state, whose order, uneven filling of the orbitals or slight distortion can give a site a gradient or an asymmetry that the structure's symmetry forbids.", "The remaining notes are on the crystal's structure and ground state.", "r²SCAN puts the magnetic metals Cr, Fe and Co too low in energy beside many of their compounds, so one that has been made can seem unstable, most of all where that element is among its competing phases."], "caution": "The crystal's structure or ground state is in some doubt; see the notes after the results.", "values": {"sites": {"Ir": {"isomer_shift_mm_per_s": -0.49, "quadrupole_splitting_mm_per_s": 0.54, "Vzz_1e21_V_per_m2": 3.47, "asymmetry": 0.32, "Vzz_axis": "along c", "contact_hyperfine_field_T": null}}}, "structure": {"cell": {"a": 4.111, "c": 10.451}, "sites": [["Ca", "2a", 0, 0, 0], ["Co", "2c", 0, 0.5, 0.25], ["Ir", "2d", 0, 0.5, 0.75], ["As", "4e", 0, 0, 0.3696]], "relaxed_in": "r²SCAN", "starting_structure": "a calculated one from the Alexandria database"}, "ground_state": {"method": "r²SCAN", "program": "dft", "energy_above_hull_meV_per_atom": 98, "magnetic_order": "antiferromagnetic"}, "notes_on_the_results": {"notes": ["The parameters are for atoms at rest. Velocities are for the γ ray of 73 keV. The splitting has the sign of eQVzz, for the ground level's tabulated quadrupole moment Q of +751 mb (Stone, IAEA, INDC(NDS)-0833, 2021).", "At Ir the calculation gives a contact hyperfine field of size 8.1 T.", "By Löwdin's projections in the DFT code, Ir's d orbitals hold 8.21 electrons, and dxy + dx²−y² − (dxz + dyz)/2 − dz² is −0.12, with z along the axis of Vzz. These counts move charge from anions to cations, so they compare only between sites with like neighbours, and to about 0.03 electron. A positive imbalance makes Vzz more positive, but uneven p orbitals, which aren't counted, often outweigh it.", "The isomer shift is against Ir metal, from the density at the nucleus by a straight line that is fitted to the measured shifts of 7 sites. So few sites make the known error itself unsure, and five of them are complex ions, which we calculated in salts of our own choice.", "The remaining notes are on the crystal's structure and ground state.", "Only some starts reach its moments, and DFT often gives such a metal moments that the real one lacks, so this one's may not be real."]}, "run_times": {"this_property": ["r²SCAN single point with electric field gradients (10 atoms, 2,352 k-points, spin-polarised): 57 s on 16 vCPUs (Intel Xeon).", "r²SCAN single point with electric field gradients on a coarser k-mesh as a check (10 atoms, 1,152 k-points, spin-polarised): 1.7 min on 16 vCPUs (Intel Xeon).", "r²SCAN single point (10 atoms, 560 k-points, spin-polarised): 50 s on 16 vCPUs (AMD EPYC).", "Together these used 55 vCPU-minutes."]}}